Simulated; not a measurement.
{"formula": "BiCu2O4", "space_group": "I4_1/a", "property": "magnetic ordering temperature, exchange couplings and magnons", "method": {"name": "r²SCAN linear response, with a classical Monte Carlo", "program": "The DFT code and UppASD 6.0.2", "known_error": "On insulators it came within a fifth of the measured ordering temperature for 10 of 16 in our first test, but within a quarter for only 3 of 11 in a second, where it gave 0.5 to 5 times the measured one."}, "notes": ["The spins are turned slightly, with all the electrons free to relax, and the energy is mapped on E = −Σ J e·e over pairs of unit vectors, so a positive J favours parallel spins.", "The magnons are from linear spin-wave theory without anisotropy.", "The response is on a k-mesh of 192 points, with 152 empty bands and a smearing of 0.05 eV.", "The Curie–Weiss temperature is much rougher than an ordering temperature, and can have the wrong sign where couplings compete.", "A coupling's neighbours are the number of such pairs that an atom of its first site has, on average.", "With the same couplings, quantum spins S would have mean-field and Curie–Weiss temperatures (S + 1)/S times as large as these classical ones.", "On Cu, r²SCAN's magnons are probably too high, as Sr₂CuO₂Cl₂'s are by over half.", "The values leave out spin–orbit coupling.", "The remaining notes are on the crystal's structure and ground state.", "The ground state's two gaps alone don't show whether spin–orbit coupling has inverted the bands.", "r²SCAN can choose the wrong magnetic order, or give one to a crystal that really has none."], "caution": "Some of these results are doubtful; see the notes after them.", "values": {"neel_temperature_K": 36, "mean_field_temperature_K": 62, "curie_weiss_temperature_K": -62, "model_keeps_the_order": true, "magnon_bandwidth_meV": 57, "fastest_magnon_speed_km_per_s": 21, "slowest_magnon_speed_km_per_s": 7.1, "mean_spins_with_what_they_induce_μB": {"Cu": 0.91}, "chief_couplings": [{"pair": "Cu–Cu", "distance_Å": 2.89, "neighbours": 2, "spins": "opposed", "J_meV": -4.64}, {"pair": "Cu–Cu", "distance_Å": 5.65, "neighbours": 4, "spins": "opposed", "J_meV": -0.66}, {"pair": "Cu–Cu", "distance_Å": 5.78, "neighbours": 2, "spins": "parallel", "J_meV": 0.53}, {"pair": "Cu–Cu", "distance_Å": 5.78, "neighbours": 2, "spins": "parallel", "J_meV": -0.51}, {"pair": "Cu–Cu", "distance_Å": 6.35, "neighbours": 8, "spins": "parallel", "J_meV": {"from": -2.35, "to": 2.61}}, {"pair": "Cu–Cu", "distance_Å": 6.46, "neighbours": 2, "spins": "opposed", "J_meV": -2.12}, {"pair": "Cu–Cu", "distance_Å": 6.46, "neighbours": 2, "spins": "opposed", "J_meV": 0.06}]}, "structure": {"origin_choice": 2, "cell": {"a": 5.782, "c": 9.705}, "sites": [["Bi", "4a", 0, 0.25, 0.125], ["Cu", "8d", 0, 0, 0.5], ["O", "16f", 0.1434, 0.0293, 0.3254]], "relaxed_in": "r²SCAN", "starting_structure": "a calculated one, made by putting other elements into a structure from the Materials Project or the Crystallography Open Database and relaxing it with the learned potential PET-OMat"}, "ground_state": {"method": "r²SCAN", "program": "dft", "energy_above_hull_meV_per_atom": 0, "magnetic_order": "antiferromagnetic"}, "notes_on_the_results": {"notes": ["With all its spins parallel, the crystal lies 47 meV per spin above this order in r²SCAN, which is far more than in the model. So its spins don't follow the model, and none of these values can be relied on.", "In this calculation it is an insulator.", "All of one atom's couplings add up to: Cu +16.0 meV. In such a sum each counts as positive where it favours this order. The model fades them out between 7 and 14 Å, and each sum is of the faded ones, though the chief couplings are given whole. In the model, parallel spins lie 16 meV per spin above this order, with the structure held.", "In the model this order is stable against every small turn, so no spiral, canting or other order lies lower.", "Couplings that oppose this order cancel 31% of those that favour it. The Monte Carlo's figure is sensitive to errors in that share.", "The remaining notes are on the crystal's structure and ground state.", "In its magnetic order, a distortion strains the crystal by up to 1.6% and shifts atoms by up to 0.05 Å, which is averaged out in the structure that is given.", "Without a U, the gap in r²SCAN of a compound with moments on an open d shell can be several times too narrow."]}, "run_times": {"this_property": ["r²SCAN single point (14 atoms, 96 k-points, spin-polarised, light settings): 21 s on 16 vCPUs (Intel Xeon).", "r²SCAN single point with exchange couplings (14 atoms, 192 k-points, spin-polarised): 7.1 min on 16 vCPUs (AMD EPYC).", "UppASD, classical Heisenberg Monte Carlo temperature scan with the model's ground state and spin waves (2 spins and 134 couplings per cell, supercells of some thousands of spins): 21 s on 16 vCPUs (Intel Xeon).", "Together these used 2.1 vCPU-hours."]}}